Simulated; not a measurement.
{"formula": "Cs2ThCl6", "space_group": "P-3m1", "property": "dielectric response", "method": {"name": "r²SCAN perturbation theory for the field, and r²SCAN+rVV10 finite displacements for the vibrations, at 0 K", "program": "dft", "known_error": "In our tests against measurements, in r²SCAN, electronic permittivities of main-group and closed-shell compounds were typically 4% too high (65 crystals), and static ones under 20 were 4% off (85, mostly measured at room temperature)."}, "notes": ["The indices and the reflectance, at normal incidence, hold well below the gap and above the vibrations, and the polarisability is by Clausius and Mossotti's relation. A single permittivity is a mean over directions, and the single index and the reflectance follow from the mean electronic permittivity. The principal indices are listed lowest first, and the birefringence is their spread.", "Tensors have x along a and y in the plane of a and b, and a Born tensor is that of the atom at its site's listed position, with a row for each direction of the field.", "The listed frequencies are harmonic, at Γ and transverse, with each degenerate set given once. Stability away from Γ wasn't calculated.", "The values leave out spin–orbit coupling.", "The remaining notes are on the crystal's structure and ground state.", "A real form can lie above another if it is made at high pressure or temperature. DFT can also misrank two forms, as r²SCAN puts rutile above anatase, and hcp Co above bcc.", "The gap of a halide in r²SCAN+rVV10 is typically 25 to 35% too narrow, by our tests."], "caution": "The crystal's structure or ground state is in some doubt; see the notes after the results.", "values": {"static_permittivity": 6.68, "electronic_permittivity": 2.83, "ionic_permittivity": 3.86, "refractive_index": 1.68, "principal_refractive_indices": [1.666, 1.689, 1.689], "birefringence": 0.023, "reflectance_below_the_gap": 0.065, "electronic_polarisability_Å3_per_formula_unit": 26.6, "static_permittivity_tensor": [[7.12, 0, 0], [0, 7.12, 0], [0, 0, 5.81]], "electronic_permittivity_tensor": [[2.85, 0, 0], [0, 2.85, 0], [0, 0, 2.78]], "born_charges_e": [{"site": "Cs", "mean": 1.37}, {"site": "Th", "mean": 4.33, "tensor": [[4.5, 0, 0], [0, 4.5, 0], [0, 0, 3.99]]}, {"site": "Cl", "mean": -1.18, "tensor": [[-1.42, 0.38, 0.55], [0.38, -0.99, -0.32], [0.52, -0.3, -1.12]]}], "infrared_active_frequencies_cm-1": [58, 59, 91, 97, 105, 260, 267], "permittivity_that_each_adds": [0.23, 1.77, 0.57, 0.08, 0.47, 0.53, 0.21], "other_optical_frequencies_cm-1": [29, 50, 51, 61, 88, 117, 132, 243, 306], "highest_polar_longitudinal_frequency_cm-1": 298}, "structure": {"cell": {"a": 7.541, "c": 5.972}, "sites": [["Cs", "2d", "1/3", "2/3", 0.2624], ["Th", "1a", 0, 0, 0], ["Cl", "6i", 0.1718, 0.8282, 0.754]], "relaxed_in": "r²SCAN+rVV10", "starting_structure": "a measured one from the Crystallography Open Database"}, "ground_state": {"method": "r²SCAN+rVV10", "program": "dft", "energy_above_hull_meV_per_atom": 14, "magnetic_order": "none"}, "notes_on_the_results": {"notes": ["Of the 3.86 that the ions add to the mean permittivity, 1.77 comes from the vibration at 59 cm⁻¹ (kinetic energy 62% Cs, 21% Cl and 16% Th), 0.57 from that at 91 cm⁻¹ (80% Cl and 14% Th) and 0.53 from that at 260 cm⁻¹ (78% Cl and 22% Th). The lowest vibration that adds 0.1 or more is at 58 cm⁻¹ (57% Cs and 35% Th), and adds 0.23. The polar vibrations' mean frequency, weighted by what each adds and taken over inverse squares, is 74 cm⁻¹.", "The lowest optical vibration's kinetic energy is 100% Cl, and the highest one's 100% Cl.", "The structure's symmetry forbids piezoelectricity.", "The remaining notes are on the crystal's structure and ground state.", "The crystal lies 14 meV per atom above another structure of this formula, one from our own calculations in space group C2/c."]}, "run_times": {"this_property": ["r²SCAN+rVV10 finite-difference Γ-point phonons with their ground state (9 atoms, 36 k-points): 28 s on 16 vCPUs (AMD EPYC).", "r²SCAN DFPT permittivity and Born charges with their ground state (9 atoms, 36 k-points, further k-points of its own for the field's response): 19 s on 4 vCPUs (AMD EPYC).", "Together these used 8.7 vCPU-minutes."]}}